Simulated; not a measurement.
{"formula": "ScCu2Zn", "space_group": "P6_3/mmc", "property": "Bader charges", "method": {"name": "r²SCAN, with Bader's analysis of the density", "program": "our DFT code", "known_error": "In our tests on over 100 crystals, our DFT code's and VASP's mean charges of an element differed by 0.01 e in the median, and by about 0.3 e at most, in perchlorates, where our DFT code's match a calculation with all the electrons."}, "notes": ["A Bader charge is not an oxidation state: in a salt it's usually smaller, and in an alloy it also counts how the atoms share the space.", "Our own script averages the atoms' charges, and gives any maximum of the density on a bond between two like atoms of a non-metal or metalloid to those atoms.", "Electrons between the atoms, as in an electride, count as an atom's unless the density has a maximum there."], "structure": {"cell": {"a": 4.171, "c": 7.995}, "sites": [["Sc", "2c", "1/3", "2/3", 0.25], ["Cu", "4f", "1/3", "2/3", 0.5851], ["Zn", "2a", 0, 0, 0]], "relaxed_in": "r²SCAN", "starting_structure": "a calculated one from the Open Quantum Materials Database"}, "values": {"mean_charges_e": {"Sc": 1.59, "Cu": -0.74, "Zn": -0.12}, "mean_basin_volumes_Å3": {"Sc": 11.1, "Cu": 16.6, "Zn": 15.9}}, "ground_state": {"method": "r²SCAN", "program": "our DFT code", "energy_above_hull_meV_per_atom": 6, "magnetic_order": "none"}, "run_times": {"this_property": ["Our DFT code, r²SCAN single point with Bader charges (8 atoms, 1,008 k-points): 22 s on 4 vCPUs (AMD EPYC)."]}}